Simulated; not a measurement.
{"material": "Bi in Cu", "family": "solutes and stacking faults in copper", "design": {"metal": "Cu", "solute": "Bi"}, "subject": "A solute's effect on the intrinsic stacking fault of an fcc metal", "method": "The DFT code: r²SCAN with PAW at 420 eV and Gaussian smearing of 0.2 eV, extrapolated to none. Periodic stacks of six close-packed layers of four atoms, with and without an intrinsic fault, have their atoms relaxed in a fixed cell, on a mesh of 15×15×5 k-points, or 17×17×6 in Cu. A solute's volume comes from the stress in a cube of 108 atoms, which the learned potential PET-OMat relaxes first. It has 6×6×6 k-points, or 3×3×3 where a solute off centre leaves too little symmetry, which moved three solutes' volumes by 0.3 to 0.8 Å³. Solutes from Ti to Co, Nb to Ru and Ta to Os are given a starting spin. If PET-OMat finds that a rattle lowers any stack with the solute, all four start from its rattled minima. Those stacks, and the ones with spin in Ag or Au, have 11×11×4 k-points, or 13×13×5 in Cu. Those with Fe or Co have 9×9×3, which moved their unrelaxed slopes by under 0.2 mJ/m². They are also relaxed from four random fillings of that atom's d shell, and the lowest state counts.", "check_against_measurements": {"summary": "Six pure metals' faults were compared with the medians of electron microscopy's values (among them Cockayne 1971, Stobbs 1971, Jenkins 1972, Carter 1977, Mills 1989 and Balk 2001), and the ratio between two of them was about 30% off. Five solutes' slopes were 1.6 mJ/m² off for each at.%, against 2.7 for predicting no change: Sn in Ag (Ruff 1967), and in Cu, where ours were all steeper, Al (Carter 1977 and others), Mn (Phil. Mag. A 56, 161, 1987), Zn (Howie 1961) and Ge (J. Phys. Soc. Japan 18 Suppl. II, 118, 1963), the last two being single alloys of 8 to 10 at.% that we set against other studies' pure Cu. A sixth, Mg in Al (Kritzinger 1967), whose measured change is within its own error, was missed by 36. Those slopes took the pure metal as the zero. After tests in thicker stacks the third layer replaced it, and the same five are then 0.95 mJ/m² off, which is no fresh test. Differences between solutes were tested only within Cu, while nothing checks a solute in Au or the added volume.", "properties": {"slope of the stacking-fault energy": {"bar": "missed, with an error of 1.6 mJ/m² on five solutes in Cu and Ag, which is just at the bar and beats the 2.7 of predicting no change, though counting an imprecise measurement in Al would make both about 15, and the slope's zero has since been changed", "least_change_taken_as_resolved": "2.4 mJ/m² per at.%"}}}, "limits": "All is at 0 K. The solute takes the place of a metal atom and lies at random, so it doesn't gather at the fault, and whether it would dissolve or precipitate isn't tested. Each solute has six images of itself two bond lengths away in its layer, with their spins parallel. The third layer is the slope's zero, which leaves out whatever the solute does from afar, as by swelling the lattice. For six solutes in Cu, five of them picked since their third layer lay far from the pure metal's value, stacks of twelve layers gave slopes within 1.0 mJ/m² of these with their own farthest layer as the zero, and within 2.6 with the pure metal as the zero. All four slopes that were checked in Cu were 0.4 to 1.2 mJ/m² too negative, so the sign of a slope smaller than that is unsure. Lower states are sought only in the stacks with Fe or Co, from four other starts, which may miss one. Any other cell with spin starts from one state.", "values": [{"property": "volume that one dissolved atom adds", "value": 16.299, "unit": "Å³"}, {"property": "stacking-fault energy of the pure metal", "value": 51.074, "unit": "mJ/m²"}, {"property": "slope of the stacking-fault energy", "value": -8.449, "unit": "mJ/m² per at.%"}], "report": "Cu is fcc here, with a = 3.577 Å and a bulk modulus of 163 GPa.\nIn the grain, Bi (in place of one Cu, 12 neighbours at 2.67 Å and the next at 3.60) changes the volume by +16.30 Å³, or +142% of one Cu atom's. The learned potential PET-OMat relaxed that cell, and r²SCAN's forces on it were too small to ask for a further step.\nAt 0 K, the intrinsic stacking fault of pure Cu costs 51.1 mJ/m². With Bi as a quarter of the first, second or third layer from the fault, it costs -18.6, 23.7 or 55.3. In so thin a stack the solute's images can shift all three alike, so the third is taken as the zero. A random solution has the first two's differences from it on both sides of the fault, so each at.% changes the fault's energy by -8.45 mJ/m².", "cells": [{"cell": "clean grain", "dft_version": "0.2.0", "k_mesh": [6, 6, 6], "energy_eV": -716173.368090774, "stress_GPa": [[-0.0239, 0.0, -0.0], [0.0, -0.0239, -0.0], [-0.0, -0.0, -0.0239]], "total_site_moment_bohr_magnetons": 0.0, "start_made_by": "the ideal lattice", "start_angstrom": {"symbols": ["Cu", "Cu", "Cu", "Cu", "Cu", "Cu", "Cu", "Cu", "Cu", "Cu", "Cu", "Cu", "Cu", "Cu", "Cu", "Cu", "Cu", "Cu", "Cu", "Cu", "Cu", "Cu", "Cu", "Cu", "Cu", "Cu", "Cu", "Cu", "Cu", "Cu", "Cu", "Cu", "Cu", "Cu", "Cu", "Cu", "Cu", "Cu", "Cu", "Cu", "Cu", "Cu", "Cu", "Cu", "Cu", "Cu", "Cu", "Cu", "Cu", "Cu", "Cu", "Cu", "Cu", "Cu", "Cu", "Cu", "Cu", "Cu", "Cu", "Cu", "Cu", "Cu", "Cu", "Cu", "Cu", "Cu", "Cu", "Cu", "Cu", "Cu", "Cu", "Cu", "Cu", "Cu", "Cu", "Cu", "Cu", "Cu", "Cu", "Cu", "Cu", "Cu", "Cu", "Cu", "Cu", "Cu", "Cu", "Cu", "Cu", "Cu", "Cu", "Cu", "Cu", "Cu", "Cu", "Cu", "Cu", "Cu", "Cu", "Cu", "Cu", "Cu", "Cu", "Cu", "Cu", "Cu", "Cu", "Cu"], "cell": [[10.7304, 0.0, 0.0], [0.0, 10.7304, 0.0], [0.0, 0.0, 10.7304]], "positions": [[0.0, 0.0, 0.0], [0.0, 1.7884, 1.7884], [1.7884, 0.0, 1.7884], [1.7884, 1.7884, 0.0], [0.0, 0.0, 3.5768], [0.0, 1.7884, 5.3652], [1.7884, 0.0, 5.3652], [1.7884, 1.7884, 3.5768], [0.0, 0.0, 7.1536], [0.0, 1.7884, 8.942], [1.7884, 0.0, 8.942], [1.7884, 1.7884, 7.1536], [0.0, 3.5768, 0.0], [0.0, 5.3652, 1.7884], [1.7884, 3.5768, 1.7884], [1.7884, 5.3652, 0.0], [0.0, 3.5768, 3.5768], [0.0, 5.3652, 5.3652], [1.7884, 3.5768, 5.3652], [1.7884, 5.3652, 3.5768], [0.0, 3.5768, 7.1536], [0.0, 5.3652, 8.942], [1.7884, 3.5768, 8.942], [1.7884, 5.3652, 7.1536], [0.0, 7.1536, 0.0], [0.0, 8.942, 1.7884], [1.7884, 7.1536, 1.7884], [1.7884, 8.942, 0.0], [0.0, 7.1536, 3.5768], [0.0, 8.942, 5.3652], [1.7884, 7.1536, 5.3652], [1.7884, 8.942, 3.5768], [0.0, 7.1536, 7.1536], [0.0, 8.942, 8.942], [1.7884, 7.1536, 8.942], [1.7884, 8.942, 7.1536], [3.5768, 0.0, 0.0], [3.5768, 1.7884, 1.7884], [5.3652, 0.0, 1.7884], [5.3652, 1.7884, 0.0], [3.5768, 0.0, 3.5768], [3.5768, 1.7884, 5.3652], [5.3652, 0.0, 5.3652], [5.3652, 1.7884, 3.5768], [3.5768, 0.0, 7.1536], [3.5768, 1.7884, 8.942], [5.3652, 0.0, 8.942], [5.3652, 1.7884, 7.1536], [3.5768, 3.5768, 0.0], [3.5768, 5.3652, 1.7884], [5.3652, 3.5768, 1.7884], [5.3652, 5.3652, 0.0], [3.5768, 3.5768, 3.5768], [3.5768, 5.3652, 5.3652], [5.3652, 3.5768, 5.3652], [5.3652, 5.3652, 3.5768], [3.5768, 3.5768, 7.1536], [3.5768, 5.3652, 8.942], [5.3652, 3.5768, 8.942], [5.3652, 5.3652, 7.1536], [3.5768, 7.1536, 0.0], [3.5768, 8.942, 1.7884], [5.3652, 7.1536, 1.7884], [5.3652, 8.942, 0.0], [3.5768, 7.1536, 3.5768], [3.5768, 8.942, 5.3652], [5.3652, 7.1536, 5.3652], [5.3652, 8.942, 3.5768], [3.5768, 7.1536, 7.1536], [3.5768, 8.942, 8.942], [5.3652, 7.1536, 8.942], [5.3652, 8.942, 7.1536], [7.1536, 0.0, 0.0], [7.1536, 1.7884, 1.7884], [8.942, 0.0, 1.7884], [8.942, 1.7884, 0.0], [7.1536, 0.0, 3.5768], [7.1536, 1.7884, 5.3652], [8.942, 0.0, 5.3652], [8.942, 1.7884, 3.5768], [7.1536, 0.0, 7.1536], [7.1536, 1.7884, 8.942], [8.942, 0.0, 8.942], [8.942, 1.7884, 7.1536], [7.1536, 3.5768, 0.0], [7.1536, 5.3652, 1.7884], [8.942, 3.5768, 1.7884], [8.942, 5.3652, 0.0], [7.1536, 3.5768, 3.5768], [7.1536, 5.3652, 5.3652], [8.942, 3.5768, 5.3652], [8.942, 5.3652, 3.5768], [7.1536, 3.5768, 7.1536], [7.1536, 5.3652, 8.942], [8.942, 3.5768, 8.942], [8.942, 5.3652, 7.1536], [7.1536, 7.1536, 0.0], [7.1536, 8.942, 1.7884], [8.942, 7.1536, 1.7884], [8.942, 8.942, 0.0], [7.1536, 7.1536, 3.5768], [7.1536, 8.942, 5.3652], [8.942, 7.1536, 5.3652], [8.942, 8.942, 3.5768], [7.1536, 7.1536, 7.1536], [7.1536, 8.942, 8.942], [8.942, 7.1536, 8.942], [8.942, 8.942, 7.1536]]}, "relaxed_by_dft_angstrom": {"symbols": ["Cu", "Cu", "Cu", "Cu", "Cu", "Cu", "Cu", "Cu", "Cu", "Cu", "Cu", "Cu", "Cu", "Cu", "Cu", "Cu", "Cu", "Cu", "Cu", "Cu", "Cu", "Cu", "Cu", "Cu", "Cu", "Cu", "Cu", "Cu", "Cu", "Cu", "Cu", "Cu", "Cu", "Cu", "Cu", "Cu", "Cu", "Cu", "Cu", "Cu", "Cu", "Cu", "Cu", "Cu", "Cu", "Cu", "Cu", "Cu", "Cu", "Cu", "Cu", "Cu", "Cu", "Cu", "Cu", "Cu", "Cu", "Cu", "Cu", "Cu", "Cu", "Cu", "Cu", "Cu", "Cu", "Cu", "Cu", "Cu", "Cu", "Cu", "Cu", "Cu", "Cu", "Cu", "Cu", "Cu", "Cu", "Cu", "Cu", "Cu", "Cu", "Cu", "Cu", "Cu", "Cu", "Cu", "Cu", "Cu", "Cu", "Cu", "Cu", "Cu", "Cu", "Cu", "Cu", "Cu", "Cu", "Cu", "Cu", "Cu", "Cu", "Cu", "Cu", "Cu", "Cu", "Cu", "Cu", "Cu"], "cell": [[10.7304, 0.0, 0.0], [0.0, 10.7304, 0.0], [0.0, 0.0, 10.7304]], "positions": [[-0.0, -0.0, -0.0], [-0.0, 1.7884, 1.7884], [1.7884, -0.0, 1.7884], [1.7884, 1.7884, -0.0], [-0.0, -0.0, 3.5768], [-0.0, 1.7884, 5.3652], [1.7884, -0.0, 5.3652], [1.7884, 1.7884, 3.5768], [-0.0, -0.0, 7.1536], [-0.0, 1.7884, 8.942], [1.7884, -0.0, 8.942], [1.7884, 1.7884, 7.1536], [-0.0, 3.5768, -0.0], [-0.0, 5.3652, 1.7884], [1.7884, 3.5768, 1.7884], [1.7884, 5.3652, -0.0], [-0.0, 3.5768, 3.5768], [-0.0, 5.3652, 5.3652], [1.7884, 3.5768, 5.3652], [1.7884, 5.3652, 3.5768], [-0.0, 3.5768, 7.1536], [-0.0, 5.3652, 8.942], [1.7884, 3.5768, 8.942], [1.7884, 5.3652, 7.1536], [-0.0, 7.1536, -0.0], [-0.0, 8.942, 1.7884], [1.7884, 7.1536, 1.7884], [1.7884, 8.942, -0.0], [-0.0, 7.1536, 3.5768], [-0.0, 8.942, 5.3652], [1.7884, 7.1536, 5.3652], [1.7884, 8.942, 3.5768], [-0.0, 7.1536, 7.1536], [-0.0, 8.942, 8.942], [1.7884, 7.1536, 8.942], [1.7884, 8.942, 7.1536], [3.5768, -0.0, -0.0], [3.5768, 1.7884, 1.7884], [5.3652, -0.0, 1.7884], [5.3652, 1.7884, -0.0], [3.5768, -0.0, 3.5768], [3.5768, 1.7884, 5.3652], [5.3652, -0.0, 5.3652], [5.3652, 1.7884, 3.5768], [3.5768, -0.0, 7.1536], [3.5768, 1.7884, 8.942], [5.3652, -0.0, 8.942], [5.3652, 1.7884, 7.1536], [3.5768, 3.5768, -0.0], [3.5768, 5.3652, 1.7884], [5.3652, 3.5768, 1.7884], [5.3652, 5.3652, -0.0], [3.5768, 3.5768, 3.5768], [3.5768, 5.3652, 5.3652], [5.3652, 3.5768, 5.3652], [5.3652, 5.3652, 3.5768], [3.5768, 3.5768, 7.1536], [3.5768, 5.3652, 8.942], [5.3652, 3.5768, 8.942], [5.3652, 5.3652, 7.1536], [3.5768, 7.1536, -0.0], [3.5768, 8.942, 1.7884], [5.3652, 7.1536, 1.7884], [5.3652, 8.942, -0.0], [3.5768, 7.1536, 3.5768], [3.5768, 8.942, 5.3652], [5.3652, 7.1536, 5.3652], [5.3652, 8.942, 3.5768], [3.5768, 7.1536, 7.1536], [3.5768, 8.942, 8.942], [5.3652, 7.1536, 8.942], [5.3652, 8.942, 7.1536], [7.1536, -0.0, -0.0], [7.1536, 1.7884, 1.7884], [8.942, -0.0, 1.7884], [8.942, 1.7884, -0.0], [7.1536, -0.0, 3.5768], [7.1536, 1.7884, 5.3652], [8.942, -0.0, 5.3652], [8.942, 1.7884, 3.5768], [7.1536, -0.0, 7.1536], [7.1536, 1.7884, 8.942], [8.942, -0.0, 8.942], [8.942, 1.7884, 7.1536], [7.1536, 3.5768, -0.0], [7.1536, 5.3652, 1.7884], [8.942, 3.5768, 1.7884], [8.942, 5.3652, -0.0], [7.1536, 3.5768, 3.5768], [7.1536, 5.3652, 5.3652], [8.942, 3.5768, 5.3652], [8.942, 5.3652, 3.5768], [7.1536, 3.5768, 7.1536], [7.1536, 5.3652, 8.942], [8.942, 3.5768, 8.942], [8.942, 5.3652, 7.1536], [7.1536, 7.1536, -0.0], [7.1536, 8.942, 1.7884], [8.942, 7.1536, 1.7884], [8.942, 8.942, -0.0], [7.1536, 7.1536, 3.5768], [7.1536, 8.942, 5.3652], [8.942, 7.1536, 5.3652], [8.942, 8.942, 3.5768], [7.1536, 7.1536, 7.1536], [7.1536, 8.942, 8.942], [8.942, 7.1536, 8.942], [8.942, 8.942, 7.1536]]}}, {"cell": "grain with one Bi", "site": "in place of one Cu, 12 neighbours at 2.67 Å and the next at 3.60", "energy_from_the_grain_eV": 0.0, "k_mesh": [6, 6, 6], "energy_eV": -721951.2544058537, "stress_GPa": [[-2.1768, -0.0, 0.0], [-0.0, -2.1768, -0.0], [0.0, -0.0, -2.1768]], "total_site_moment_bohr_magnetons": 0.0, "start_made_by": "relaxation in the learned potential PET-OMat", "start_angstrom": {"symbols": ["Bi", "Cu", "Cu", "Cu", "Cu", "Cu", "Cu", "Cu", "Cu", "Cu", "Cu", "Cu", "Cu", "Cu", "Cu", "Cu", "Cu", "Cu", "Cu", "Cu", "Cu", "Cu", "Cu", "Cu", "Cu", "Cu", "Cu", "Cu", "Cu", "Cu", "Cu", "Cu", "Cu", "Cu", "Cu", "Cu", "Cu", "Cu", "Cu", "Cu", "Cu", "Cu", "Cu", "Cu", "Cu", "Cu", "Cu", "Cu", "Cu", "Cu", "Cu", "Cu", "Cu", "Cu", "Cu", "Cu", "Cu", "Cu", "Cu", "Cu", "Cu", "Cu", "Cu", "Cu", "Cu", "Cu", "Cu", "Cu", "Cu", "Cu", "Cu", "Cu", "Cu", "Cu", "Cu", "Cu", "Cu", "Cu", "Cu", "Cu", "Cu", "Cu", "Cu", "Cu", "Cu", "Cu", "Cu", "Cu", "Cu", "Cu", "Cu", "Cu", "Cu", "Cu", "Cu", "Cu", "Cu", "Cu", "Cu", "Cu", "Cu", "Cu", "Cu", "Cu", "Cu", "Cu", "Cu", "Cu"], "cell": [[10.7304, 0.0, 0.0], [0.0, 10.7304, 0.0], [0.0, 0.0, 10.7304]], "positions": [[0.001141, 0.002503, 0.005775], [0.001141, 1.887571, 1.890843], [1.886209, 0.002503, 1.890843], [1.886209, 1.887571, 0.005775], [0.001141, 0.002503, 3.60509], [0.001141, 1.799864, 5.370975], [1.798502, 0.002503, 5.370975], [1.806346, 1.807707, 3.608012], [0.001141, 0.002503, 7.136861], [0.001141, 1.887571, 8.851108], [1.886209, 0.002503, 8.851108], [1.806346, 1.807707, 7.133939], [0.001141, 3.601818, 0.005775], [0.001141, 5.367703, 1.803136], [1.806346, 3.60474, 1.810979], [1.798502, 5.367703, 0.005775], [0.001141, 3.610064, 3.613336], [0.001141, 5.367703, 5.370975], [1.800175, 3.589684, 5.370975], [1.800175, 5.367703, 3.592956], [0.001141, 3.610064, 7.128614], [0.001141, 5.367703, 8.938814], [1.806346, 3.60474, 8.930971], [1.800175, 5.367703, 7.148995], [0.001141, 7.133589, 0.005775], [0.001141, 8.847836, 1.890843], [1.806346, 7.130667, 1.810979], [1.886209, 8.847836, 0.005775], [0.001141, 7.125342, 3.613336], [0.001141, 8.935542, 5.370975], [1.800175, 7.145722, 5.370975], [1.806346, 8.927699, 3.608012], [0.001141, 7.125342, 7.128614], [0.001141, 8.847836, 8.851108], [1.806346, 7.130667, 8.930971], [1.806346, 8.927699, 7.133939], [3.600456, 0.002503, 0.005775], [3.603378, 1.807707, 1.810979], [5.366341, 0.002503, 1.803136], [5.366341, 1.799864, 0.005775], [3.608702, 0.002503, 3.613336], [3.588322, 1.801537, 5.370975], [5.366341, 0.002503, 5.370975], [5.366341, 1.801537, 3.592956], [3.608702, 0.002503, 7.128614], [3.603378, 1.807707, 8.930971], [5.366341, 0.002503, 8.938814], [5.366341, 1.801537, 7.148995], [3.608702, 3.610064, 0.005775], [3.588322, 5.367703, 1.804809], [5.366341, 3.589684, 1.804809], [5.366341, 5.367703, 0.005775], [3.587115, 3.588477, 3.591749], [3.585417, 5.367703, 5.370975], [5.366341, 3.586779, 5.370975], [5.366341, 5.367703, 3.590051], [3.587115, 3.588477, 7.150202], [3.588322, 5.367703, 8.937142], [5.366341, 3.589684, 8.937142], [5.366341, 5.367703, 7.151899], [3.608702, 7.125342, 0.005775], [3.603378, 8.927699, 1.810979], [5.366341, 7.145722, 1.804809], [5.366341, 8.935542, 0.005775], [3.587115, 7.14693, 3.591749], [3.588322, 8.93387, 5.370975], [5.366341, 7.148627, 5.370975], [5.366341, 8.93387, 3.592956], [3.587115, 7.14693, 7.150202], [3.603378, 8.927699, 8.930971], [5.366341, 7.145722, 8.937142], [5.366341, 8.93387, 7.148995], [7.132227, 0.002503, 0.005775], [7.129305, 1.807707, 1.810979], [8.846474, 0.002503, 1.890843], [8.846474, 1.887571, 0.005775], [7.123981, 0.002503, 3.613336], [7.144361, 1.801537, 5.370975], [8.934181, 0.002503, 5.370975], [8.926337, 1.807707, 3.608012], [7.123981, 0.002503, 7.128614], [7.129305, 1.807707, 8.930971], [8.846474, 0.002503, 8.851108], [8.926337, 1.807707, 7.133939], [7.123981, 3.610064, 0.005775], [7.144361, 5.367703, 1.804809], [8.926337, 3.60474, 1.810979], [8.934181, 5.367703, 0.005775], [7.145568, 3.588477, 3.591749], [7.147265, 5.367703, 5.370975], [8.932508, 3.589684, 5.370975], [8.932508, 5.367703, 3.592956], [7.145568, 3.588477, 7.150202], [7.144361, 5.367703, 8.937142], [8.926337, 3.60474, 8.930971], [8.932508, 5.367703, 7.148995], [7.123981, 7.125342, 0.005775], [7.129305, 8.927699, 1.810979], [8.926337, 7.130667, 1.810979], [8.846474, 8.847836, 0.005775], [7.145568, 7.14693, 3.591749], [7.144361, 8.93387, 5.370975], [8.932508, 7.145722, 5.370975], [8.926337, 8.927699, 3.608012], [7.145568, 7.14693, 7.150202], [7.129305, 8.927699, 8.930971], [8.926337, 7.130667, 8.930971], [8.926337, 8.927699, 7.133939]]}, "relaxed_by_dft_angstrom": {"symbols": ["Bi", "Cu", "Cu", "Cu", "Cu", "Cu", "Cu", "Cu", "Cu", "Cu", "Cu", "Cu", "Cu", "Cu", "Cu", "Cu", "Cu", "Cu", "Cu", "Cu", "Cu", "Cu", "Cu", "Cu", "Cu", "Cu", "Cu", "Cu", "Cu", "Cu", "Cu", "Cu", "Cu", "Cu", "Cu", "Cu", "Cu", "Cu", "Cu", "Cu", "Cu", "Cu", "Cu", "Cu", "Cu", "Cu", "Cu", "Cu", "Cu", "Cu", "Cu", "Cu", "Cu", "Cu", "Cu", "Cu", "Cu", "Cu", "Cu", "Cu", "Cu", "Cu", "Cu", "Cu", "Cu", "Cu", "Cu", "Cu", "Cu", "Cu", "Cu", "Cu", "Cu", "Cu", "Cu", "Cu", "Cu", "Cu", "Cu", "Cu", "Cu", "Cu", "Cu", "Cu", "Cu", "Cu", "Cu", "Cu", "Cu", "Cu", "Cu", "Cu", "Cu", "Cu", "Cu", "Cu", "Cu", "Cu", "Cu", "Cu", "Cu", "Cu", "Cu", "Cu", "Cu", "Cu", "Cu", "Cu"], "cell": [[10.7304, 0.0, 0.0], [0.0, 10.7304, 0.0], [0.0, 0.0, 10.7304]], "positions": [[0.001141, 0.002503, 0.005775], [0.001141, 1.887571, 1.890843], [1.886209, 0.002503, 1.890843], [1.886209, 1.887571, 0.005775], [0.001141, 0.002503, 3.60509], [0.001141, 1.799864, 5.370975], [1.798502, 0.002503, 5.370975], [1.806345, 1.807707, 3.608012], [0.001141, 0.002503, 7.136861], [0.001141, 1.887571, 8.851108], [1.886209, 0.002503, 8.851108], [1.806345, 1.807707, 7.133939], [0.001141, 3.601818, 0.005775], [0.001141, 5.367703, 1.803136], [1.806345, 3.60474, 1.810979], [1.798502, 5.367703, 0.005775], [0.001141, 3.610064, 3.613336], [0.001141, 5.367703, 5.370975], [1.800175, 3.589684, 5.370975], [1.800175, 5.367703, 3.592956], [0.001141, 3.610064, 7.128614], [0.001141, 5.367703, 8.938814], [1.806345, 3.60474, 8.930971], [1.800175, 5.367703, 7.148995], [0.001141, 7.133589, 0.005775], [0.001141, 8.847836, 1.890843], [1.806345, 7.130667, 1.810979], [1.886209, 8.847836, 0.005775], [0.001141, 7.125342, 3.613336], [0.001141, 8.935542, 5.370975], [1.800175, 7.145722, 5.370975], [1.806345, 8.927699, 3.608012], [0.001141, 7.125342, 7.128614], [0.001141, 8.847836, 8.851108], [1.806345, 7.130667, 8.930971], [1.806345, 8.927699, 7.133939], [3.600456, 0.002503, 0.005775], [3.603378, 1.807707, 1.810979], [5.366341, 0.002503, 1.803136], [5.366341, 1.799864, 0.005775], [3.608702, 0.002503, 3.613336], [3.588322, 1.801537, 5.370975], [5.366341, 0.002503, 5.370975], [5.366341, 1.801537, 3.592956], [3.608702, 0.002503, 7.128614], [3.603378, 1.807707, 8.930971], [5.366341, 0.002503, 8.938814], [5.366341, 1.801537, 7.148995], [3.608702, 3.610064, 0.005775], [3.588322, 5.367703, 1.804809], [5.366341, 3.589684, 1.804809], [5.366341, 5.367703, 0.005775], [3.587115, 3.588477, 3.591749], [3.585417, 5.367703, 5.370975], [5.366341, 3.586779, 5.370975], [5.366341, 5.367703, 3.590051], [3.587115, 3.588477, 7.150202], [3.588322, 5.367703, 8.937142], [5.366341, 3.589684, 8.937142], [5.366341, 5.367703, 7.151899], [3.608702, 7.125342, 0.005775], [3.603378, 8.927699, 1.810979], [5.366341, 7.145722, 1.804809], [5.366341, 8.935542, 0.005775], [3.587115, 7.14693, 3.591749], [3.588322, 8.93387, 5.370975], [5.366341, 7.148627, 5.370975], [5.366341, 8.93387, 3.592956], [3.587115, 7.14693, 7.150202], [3.603378, 8.927699, 8.930971], [5.366341, 7.145722, 8.937142], [5.366341, 8.93387, 7.148995], [7.132227, 0.002503, 0.005775], [7.129305, 1.807707, 1.810979], [8.846474, 0.002503, 1.890843], [8.846474, 1.887571, 0.005775], [7.12398, 0.002503, 3.613336], [7.144361, 1.801537, 5.370975], [8.93418, 0.002503, 5.370975], [8.926337, 1.807707, 3.608012], [7.12398, 0.002503, 7.128614], [7.129305, 1.807707, 8.930971], [8.846474, 0.002503, 8.851108], [8.926337, 1.807707, 7.133939], [7.12398, 3.610064, 0.005775], [7.144361, 5.367703, 1.804809], [8.926337, 3.60474, 1.810979], [8.93418, 5.367703, 0.005775], [7.145568, 3.588477, 3.591749], [7.147265, 5.367703, 5.370975], [8.932508, 3.589684, 5.370975], [8.932508, 5.367703, 3.592956], [7.145568, 3.588477, 7.150202], [7.144361, 5.367703, 8.937142], [8.926337, 3.60474, 8.930971], [8.932508, 5.367703, 7.148995], [7.12398, 7.125342, 0.005775], [7.129305, 8.927699, 1.810979], [8.926337, 7.130667, 1.810979], [8.846474, 8.847836, 0.005775], [7.145568, 7.14693, 3.591749], [7.144361, 8.93387, 5.370975], [8.932508, 7.145722, 5.370975], [8.926337, 8.927699, 3.608012], [7.145568, 7.14693, 7.150202], [7.129305, 8.927699, 8.930971], [8.926337, 7.130667, 8.930971], [8.926337, 8.927699, 7.133939]]}}, {"cell": "close-packed stack, pure, with no fault", "dft_version": "0.2.0", "k_mesh": [17, 17, 6], "energy_eV": -159149.63501118048, "stress_GPa": [[0.0188, -0.0, 0.0], [-0.0, 0.0188, -0.0], [0.0, -0.0, -0.026]], "total_site_moment_bohr_magnetons": 0.0, "start_made_by": "the ideal lattice", "start_angstrom": {"symbols": ["Cu", "Cu", "Cu", "Cu", "Cu", "Cu", "Cu", "Cu", "Cu", "Cu", "Cu", "Cu", "Cu", "Cu", "Cu", "Cu", "Cu", "Cu", "Cu", "Cu", "Cu", "Cu", "Cu", "Cu"], "cell": [[5.058642, -0.0, 0.0], [2.529321, 4.380912, 0.0], [0.0, -0.0, 12.391091]], "positions": [[0.0, 0.0, 0.0], [1.26466, 2.190456, 0.0], [2.529321, -0.0, 0.0], [3.793981, 2.190456, 0.0], [1.26466, 0.730152, 2.065182], [2.529321, 2.920608, 2.065182], [3.793981, 0.730152, 2.065182], [5.058642, 2.920608, 2.065182], [2.529321, 1.460304, 4.130364], [3.793981, 3.65076, 4.130364], [5.058642, 1.460304, 4.130364], [6.323302, 3.65076, 4.130364], [3.793981, 2.190456, 6.195546], [2.529321, -0.0, 6.195546], [1.26466, 2.190456, 6.195546], [0.0, -0.0, 6.195546], [5.058642, 2.920608, 8.260728], [3.793981, 0.730152, 8.260728], [2.529321, 2.920608, 8.260728], [1.26466, 0.730152, 8.260728], [6.323302, 3.65076, 10.32591], [5.058642, 1.460304, 10.32591], [3.793981, 3.65076, 10.32591], [2.529321, 1.460304, 10.32591]]}, "relaxed_by_dft_angstrom": {"symbols": ["Cu", "Cu", "Cu", "Cu", "Cu", "Cu", "Cu", "Cu", "Cu", "Cu", "Cu", "Cu", "Cu", "Cu", "Cu", "Cu", "Cu", "Cu", "Cu", "Cu", "Cu", "Cu", "Cu", "Cu"], "cell": [[5.058642, 0.0, 0.0], [2.529321, 4.380912, 0.0], [0.0, 0.0, 12.391091]], "positions": [[-0.0, -0.0, 0.0], [1.26466, 2.190456, 0.0], [2.529321, -0.0, 0.0], [3.793981, 2.190456, 0.0], [1.26466, 0.730152, 2.065182], [2.529321, 2.920608, 2.065182], [3.793981, 0.730152, 2.065182], [5.058642, 2.920608, 2.065182], [2.529321, 1.460304, 4.130364], [3.793981, 3.65076, 4.130364], [5.058642, 1.460304, 4.130364], [6.323302, 3.65076, 4.130364], [3.793981, 2.190456, 6.195546], [2.529321, -0.0, 6.195546], [1.26466, 2.190456, 6.195546], [-0.0, -0.0, 6.195546], [5.058642, 2.920608, 8.260728], [3.793981, 0.730152, 8.260728], [2.529321, 2.920608, 8.260728], [1.26466, 0.730152, 8.260728], [6.323302, 3.65076, 10.32591], [5.058642, 1.460304, 10.32591], [3.793981, 3.65076, 10.32591], [2.529321, 1.460304, 10.32591]]}}, {"cell": "close-packed stack, pure, with a fault", "dft_version": "0.2.0", "k_mesh": [17, 17, 6], "energy_eV": -159149.56436518327, "stress_GPa": [[0.0863, -0.001, 0.0045], [-0.001, 0.0851, -0.0026], [0.0045, -0.0026, -0.3107]], "total_site_moment_bohr_magnetons": 0.0, "start_made_by": "the ideal lattice", "start_angstrom": {"symbols": ["Cu", "Cu", "Cu", "Cu", "Cu", "Cu", "Cu", "Cu", "Cu", "Cu", "Cu", "Cu", "Cu", "Cu", "Cu", "Cu", "Cu", "Cu", "Cu", "Cu", "Cu", "Cu", "Cu", "Cu"], "cell": [[5.058642, -0.0, 0.0], [2.529321, 4.380912, 0.0], [-1.26466, 0.730152, 12.391091]], "positions": [[0.0, 0.0, 0.0], [1.26466, 2.190456, 0.0], [2.529321, -0.0, 0.0], [3.793981, 2.190456, 0.0], [1.26466, 0.730152, 2.065182], [2.529321, 2.920608, 2.065182], [3.793981, 0.730152, 2.065182], [5.058642, 2.920608, 2.065182], [2.529321, 1.460304, 4.130364], [3.793981, 3.65076, 4.130364], [5.058642, 1.460304, 4.130364], [6.323302, 3.65076, 4.130364], [3.793981, 2.190456, 6.195546], [5.058642, 4.380912, 6.195546], [1.26466, 2.190456, 6.195546], [2.529321, 4.380912, 6.195546], [5.058642, 2.920608, 8.260728], [3.793981, 0.730152, 8.260728], [2.529321, 2.920608, 8.260728], [1.26466, 0.730152, 8.260728], [1.26466, 3.65076, 10.32591], [0.0, 1.460304, 10.32591], [3.793981, 3.65076, 10.32591], [2.529321, 1.460304, 10.32591]]}, "relaxed_by_dft_angstrom": {"symbols": ["Cu", "Cu", "Cu", "Cu", "Cu", "Cu", "Cu", "Cu", "Cu", "Cu", "Cu", "Cu", "Cu", "Cu", "Cu", "Cu", "Cu", "Cu", "Cu", "Cu", "Cu", "Cu", "Cu", "Cu"], "cell": [[5.058642, 0.0, 0.0], [2.529321, 4.380912, 0.0], [-1.26466, 0.730152, 12.391091]], "positions": [[2.9e-05, -1.7e-05, 0.003569], [1.264689, 2.190439, 0.003569], [2.52935, -1.7e-05, 0.003569], [3.79401, 2.190439, 0.003569], [1.264682, 0.730139, 2.069665], [2.529342, 2.920595, 2.069665], [3.794003, 0.730139, 2.069665], [5.058663, 2.920595, 2.069665], [2.52933, 1.460299, 4.131481], [3.793991, 3.650755, 4.131481], [5.058651, 1.460299, 4.131481], [6.323312, 3.650755, 4.131481], [3.793972, 2.190461, 6.194429], [5.058632, 4.380917, 6.194429], [1.264651, 2.190461, 6.194429], [2.529311, 4.380917, 6.194429], [5.05862, 2.920621, 8.256245], [3.79396, 0.730165, 8.256245], [2.529299, 2.920621, 8.256245], [1.264639, 0.730165, 8.256245], [1.264631, 3.650777, 10.322341], [-2.9e-05, 1.460321, 10.322341], [3.793952, 3.650777, 10.322341], [2.529292, 1.460321, 10.322341]]}}, {"cell": "close-packed stack, one Bi, with no fault", "k_mesh": [17, 17, 6], "energy_eV": -164927.3965203757, "stress_GPa": [[-0.2592, -0.0, -0.0], [-0.0, -0.2592, -0.0], [-0.0, -0.0, -0.0366]], "total_site_moment_bohr_magnetons": 0.0, "start_made_by": "the ideal lattice", "start_angstrom": {"symbols": ["Bi", "Cu", "Cu", "Cu", "Cu", "Cu", "Cu", "Cu", "Cu", "Cu", "Cu", "Cu", "Cu", "Cu", "Cu", "Cu", "Cu", "Cu", "Cu", "Cu", "Cu", "Cu", "Cu", "Cu"], "cell": [[5.156223, -0.0, -0.0], [2.578111, 4.46542, -0.0], [0.0, 0.0, 12.630114]], "positions": [[0.0, 0.0, 0.0], [1.289056, 2.23271, -0.0], [2.578111, -0.0, -0.0], [3.867167, 2.23271, -0.0], [1.289056, 0.744237, 2.105019], [2.578111, 2.976947, 2.105019], [3.867167, 0.744237, 2.105019], [5.156223, 2.976947, 2.105019], [2.578111, 1.488473, 4.210038], [3.867167, 3.721183, 4.210038], [5.156223, 1.488473, 4.210038], [6.445278, 3.721183, 4.210038], [3.867167, 2.23271, 6.315057], [2.578111, 0.0, 6.315057], [1.289056, 2.23271, 6.315057], [0.0, 0.0, 6.315057], [5.156223, 2.976947, 8.420076], [3.867167, 0.744237, 8.420076], [2.578111, 2.976947, 8.420076], [1.289056, 0.744237, 8.420076], [6.445278, 3.721183, 10.525095], [5.156223, 1.488473, 10.525095], [3.867167, 3.721183, 10.525095], [2.578111, 1.488473, 10.525095]]}, "relaxed_by_dft_angstrom": {"symbols": ["Bi", "Cu", "Cu", "Cu", "Cu", "Cu", "Cu", "Cu", "Cu", "Cu", "Cu", "Cu", "Cu", "Cu", "Cu", "Cu", "Cu", "Cu", "Cu", "Cu", "Cu", "Cu", "Cu", "Cu"], "cell": [[5.156223, 0.0, 0.0], [2.578111, 4.46542, 0.0], [0.0, 0.0, 12.630114]], "positions": [[-0.0, -0.0, 0.0], [1.289056, 2.23271, 0.0], [2.578112, -0.0, 0.0], [3.867167, 2.23271, 0.0], [1.328693, 0.767121, 2.268826], [2.578111, 2.931177, 2.268826], [3.82753, 0.767121, 2.268826], [5.156223, 2.976947, 2.170722], [2.578111, 1.488473, 4.304815], [3.872711, 3.717983, 4.267697], [5.156223, 1.494875, 4.267697], [6.439734, 3.717983, 4.267697], [3.867167, 2.23271, 6.315057], [2.578112, -0.0, 6.315057], [1.289056, 2.23271, 6.315057], [-0.0, -0.0, 6.315057], [5.156223, 2.976947, 8.325299], [3.861623, 0.747437, 8.362417], [2.578111, 2.970545, 8.362417], [1.2946, 0.747437, 8.362417], [6.405641, 3.698299, 10.361288], [5.156223, 1.534243, 10.361288], [3.906804, 3.698299, 10.361288], [2.578111, 1.488473, 10.459392]]}}, {"cell": "close-packed stack, one Bi in layer 1 from a fault", "k_mesh": [17, 17, 6], "energy_eV": -164927.42328281555, "stress_GPa": [[-0.1771, 0.0003, -0.0097], [0.0003, -0.1768, 0.0056], [-0.0097, 0.0056, 0.0261]], "total_site_moment_bohr_magnetons": 0.0, "start_made_by": "the ideal lattice", "start_angstrom": {"symbols": ["Bi", "Cu", "Cu", "Cu", "Cu", "Cu", "Cu", "Cu", "Cu", "Cu", "Cu", "Cu", "Cu", "Cu", "Cu", "Cu", "Cu", "Cu", "Cu", "Cu", "Cu", "Cu", "Cu", "Cu"], "cell": [[5.156223, -0.0, -0.0], [2.578111, 4.46542, -0.0], [-1.289056, 0.744237, 12.630114]], "positions": [[0.0, 0.0, 0.0], [1.289056, 2.23271, -0.0], [2.578111, -0.0, -0.0], [3.867167, 2.23271, -0.0], [1.289056, 0.744237, 2.105019], [2.578111, 2.976947, 2.105019], [3.867167, 0.744237, 2.105019], [5.156223, 2.976947, 2.105019], [2.578111, 1.488473, 4.210038], [3.867167, 3.721183, 4.210038], [5.156223, 1.488473, 4.210038], [6.445278, 3.721183, 4.210038], [3.867167, 2.23271, 6.315057], [5.156223, 4.46542, 6.315057], [1.289056, 2.23271, 6.315057], [2.578111, 4.46542, 6.315057], [5.156223, 2.976947, 8.420076], [3.867167, 0.744237, 8.420076], [2.578111, 2.976947, 8.420076], [1.289056, 0.744237, 8.420076], [1.289056, 3.721183, 10.525095], [-0.0, 1.488473, 10.525095], [3.867167, 3.721183, 10.525095], [2.578111, 1.488473, 10.525095]]}, "relaxed_by_dft_angstrom": {"symbols": ["Bi", "Cu", "Cu", "Cu", "Cu", "Cu", "Cu", "Cu", "Cu", "Cu", "Cu", "Cu", "Cu", "Cu", "Cu", "Cu", "Cu", "Cu", "Cu", "Cu", "Cu", "Cu", "Cu", "Cu"], "cell": [[5.156223, 0.0, 0.0], [2.578111, 4.46542, 0.0], [-1.289056, 0.744237, 12.630114]], "positions": [[-0.001263, 0.000729, 0.003734], [1.295257, 2.22913, -0.002335], [2.577177, 0.008416, 0.000182], [3.859412, 2.229311, 0.000182], [1.329359, 0.767897, 2.272375], [2.577772, 2.930213, 2.272375], [3.82696, 0.76745, 2.27483], [5.156479, 2.976799, 2.156354], [2.577205, 1.488996, 4.311897], [3.87551, 3.716366, 4.263012], [5.157218, 1.498152, 4.265845], [6.437394, 3.715482, 4.265845], [3.871343, 2.234406, 6.316837], [5.156842, 4.460955, 6.316837], [1.285002, 2.235051, 6.323517], [2.577959, 4.465508, 6.304562], [5.144548, 2.983687, 8.356555], [3.868334, 0.743563, 8.352725], [2.589172, 2.984487, 8.350198], [1.288056, 0.730888, 8.350198], [1.290706, 3.678883, 10.360976], [0.037458, 1.508194, 10.360976], [3.866917, 3.721328, 10.464953], [2.542302, 1.509148, 10.358508]]}}, {"cell": "close-packed stack, one Bi in layer 2 from a fault", "k_mesh": [17, 17, 6], "energy_eV": -164927.36245030956, "stress_GPa": [[-0.1719, 0.0113, -0.0009], [0.0113, -0.1589, 0.0005], [-0.0009, 0.0005, -0.1472]], "total_site_moment_bohr_magnetons": 0.0, "start_made_by": "the ideal lattice", "start_angstrom": {"symbols": ["Cu", "Cu", "Cu", "Cu", "Bi", "Cu", "Cu", "Cu", "Cu", "Cu", "Cu", "Cu", "Cu", "Cu", "Cu", "Cu", "Cu", "Cu", "Cu", "Cu", "Cu", "Cu", "Cu", "Cu"], "cell": [[5.156223, -0.0, -0.0], [2.578111, 4.46542, -0.0], [-1.289056, 0.744237, 12.630114]], "positions": [[0.0, 0.0, 0.0], [1.289056, 2.23271, -0.0], [2.578111, -0.0, -0.0], [3.867167, 2.23271, -0.0], [1.289056, 0.744237, 2.105019], [2.578111, 2.976947, 2.105019], [3.867167, 0.744237, 2.105019], [5.156223, 2.976947, 2.105019], [2.578111, 1.488473, 4.210038], [3.867167, 3.721183, 4.210038], [5.156223, 1.488473, 4.210038], [6.445278, 3.721183, 4.210038], [3.867167, 2.23271, 6.315057], [5.156223, 4.46542, 6.315057], [1.289056, 2.23271, 6.315057], [2.578111, 4.46542, 6.315057], [5.156223, 2.976947, 8.420076], [3.867167, 0.744237, 8.420076], [2.578111, 2.976947, 8.420076], [1.289056, 0.744237, 8.420076], [1.289056, 3.721183, 10.525095], [-0.0, 1.488473, 10.525095], [3.867167, 3.721183, 10.525095], [2.578111, 1.488473, 10.525095]]}, "relaxed_by_dft_angstrom": {"symbols": ["Cu", "Cu", "Cu", "Cu", "Bi", "Cu", "Cu", "Cu", "Cu", "Cu", "Cu", "Cu", "Cu", "Cu", "Cu", "Cu", "Cu", "Cu", "Cu", "Cu", "Cu", "Cu", "Cu", "Cu"], "cell": [[5.156223, 0.0, 0.0], [2.578111, 4.46542, 0.0], [-1.289056, 0.744237, 12.630114]], "positions": [[-0.038872, -0.020252, -0.156775], [1.287158, 2.2765, -0.156775], [2.614751, -0.021154, -0.157225], [3.866737, 2.232958, -0.069297], [1.289237, 0.744132, 2.10928], [2.578724, 2.976593, 2.105474], [3.867291, 0.744815, 2.106015], [5.155784, 2.976551, 2.106015], [2.619722, 1.511105, 4.374734], [3.868373, 3.673831, 4.374734], [5.116423, 1.511452, 4.373852], [6.446056, 3.720735, 4.273233], [3.868449, 2.23197, 6.413034], [5.16309, 4.461455, 6.371023], [1.289027, 2.239466, 6.369553], [2.572246, 4.462067, 6.369553], [5.160005, 2.978345, 8.420769], [3.867847, 0.740261, 8.420769], [2.574133, 2.979244, 8.414212], [1.288197, 0.744733, 8.411398], [1.298703, 3.715613, 10.458261], [3.4e-05, 1.488454, 10.463774], [3.856878, 3.716381, 10.452765], [2.577126, 1.499784, 10.452765]]}}, {"cell": "close-packed stack, one Bi in layer 3 from a fault", "k_mesh": [17, 17, 6], "energy_eV": -164927.3169792966, "stress_GPa": [[-0.2056, 0.0026, -0.0026], [0.0026, -0.2027, 0.0015], [-0.0026, 0.0015, -0.2725]], "total_site_moment_bohr_magnetons": 0.0, "start_made_by": "the ideal lattice", "start_angstrom": {"symbols": ["Cu", "Cu", "Cu", "Cu", "Cu", "Cu", "Cu", "Cu", "Bi", "Cu", "Cu", "Cu", "Cu", "Cu", "Cu", "Cu", "Cu", "Cu", "Cu", "Cu", "Cu", "Cu", "Cu", "Cu"], "cell": [[5.156223, -0.0, -0.0], [2.578111, 4.46542, -0.0], [-1.289056, 0.744237, 12.630114]], "positions": [[0.0, 0.0, 0.0], [1.289056, 2.23271, -0.0], [2.578111, -0.0, -0.0], [3.867167, 2.23271, -0.0], [1.289056, 0.744237, 2.105019], [2.578111, 2.976947, 2.105019], [3.867167, 0.744237, 2.105019], [5.156223, 2.976947, 2.105019], [2.578111, 1.488473, 4.210038], [3.867167, 3.721183, 4.210038], [5.156223, 1.488473, 4.210038], [6.445278, 3.721183, 4.210038], [3.867167, 2.23271, 6.315057], [5.156223, 4.46542, 6.315057], [1.289056, 2.23271, 6.315057], [2.578111, 4.46542, 6.315057], [5.156223, 2.976947, 8.420076], [3.867167, 0.744237, 8.420076], [2.578111, 2.976947, 8.420076], [1.289056, 0.744237, 8.420076], [1.289056, 3.721183, 10.525095], [-0.0, 1.488473, 10.525095], [3.867167, 3.721183, 10.525095], [2.578111, 1.488473, 10.525095]]}, "relaxed_by_dft_angstrom": {"symbols": ["Cu", "Cu", "Cu", "Cu", "Cu", "Cu", "Cu", "Cu", "Bi", "Cu", "Cu", "Cu", "Cu", "Cu", "Cu", "Cu", "Cu", "Cu", "Cu", "Cu", "Cu", "Cu", "Cu", "Cu"], "cell": [[5.156223, 0.0, 0.0], [2.578111, 4.46542, 0.0], [-1.289056, 0.744237, 12.630114]], "positions": [[-0.001569, 0.000906, -0.094901], [1.283703, 2.2358, -0.052708], [2.578371, -0.004945, -0.051307], [3.871579, 2.234958, -0.051307], [1.248052, 0.7216, 1.946969], [2.577214, 3.023775, 1.946969], [3.90701, 0.721234, 1.948132], [5.155843, 2.977166, 2.044957], [2.577587, 1.488776, 4.212406], [3.866886, 3.721345, 4.209608], [5.155807, 1.488888, 4.210584], [6.444712, 3.721337, 4.210584], [3.908357, 2.255718, 6.477015], [5.156892, 4.418245, 6.477015], [1.249253, 2.25569, 6.478114], [2.578667, 4.465099, 6.377488], [5.155783, 2.9772, 8.51373], [3.873802, 0.740406, 8.46975], [2.579438, 2.984129, 8.471489], [1.283499, 0.739497, 8.471489], [1.292965, 3.719609, 10.52064], [0.003318, 1.485875, 10.52064], [3.864249, 3.722868, 10.530578], [2.575702, 1.489865, 10.513205]]}}], "run_times": ["r²SCAN equation of state in the DFT code (1 atoms): 16 s on 16 vCPUs (Intel Xeon).", "vibrations with the learned potential PET-OMat (108 atoms): 66 s on 16 vCPUs (Intel Xeon).", "search for sites, and vibrations, with the learned potential PET-OMat (108 atoms): 89 s on 16 vCPUs (Intel Xeon).", "r²SCAN relaxation, 4 runs (24 to 108 atoms): 39 to 255 s each on 16 vCPUs (AMD EPYC).", "r²SCAN relaxation, 4 runs (24 atoms): 69 to 1,207 s each on 60 vCPUs (AMD EPYC).", "search for states of lower symmetry with the learned potential PET-OMat (24 atoms): 20 s on 16 vCPUs (AMD EPYC)."]}